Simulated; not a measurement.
{"formula": "CsPrCdTe3", "space_group": "Cmcm", "property": "orbital make-up of the electronic states", "method": {"name": "r²SCAN+rVV10, with Löwdin's projections of the states", "program": "our DFT code", "known_error": "In our tests on 61 crystals, our DFT code and VASP agreed within 0.05 eV on a centre and 1 point on a share nine times in ten, but another choice of orbitals often changes a share by 10 to 60% of itself, and typically moves a centre by 0.1 eV, or by 0.3 for an early metal's d and 0.7 for a metal's p."}, "notes": ["Our DFT code projects the states on free atoms' orbitals, made orthogonal by Löwdin's method, and our own script averages over energy, so counts and shares are approximate.", "A shell's centre is the mean energy of the middle 80% of its filled states, over all its element's atoms, and its marks are the means around their 10% and 90% points. Its count includes its share of the bonds, so a formally empty shell has one too.", "In our tests against measurement (in arXiv:1505.05245 and arXiv:2007.11150), r²SCAN put the d states of Zn and Cd 1.6 to 3.2 eV too high.", "Energies are from the valence-band top, and states are counted down to −17 eV. A shell may have gaps between its marks, so its centre is a mean and needn't be a level. Weight in a distant band can pull a mark far out, and the centre too.", "The shares of the highest filled and the lowest empty state are means over any states that are degenerate with them. Those within 0.3 eV can differ, since a flatter band nearby can outweigh that state.", "The rest of the states lies in shells that aren't named, such as most elements' outer s, or in no orbital, as between the atoms. Most metals' empty p shells aren't projected on, so their neighbours' counts and shares take in part of that weight.", "The empty d shell of Cs isn't projected on, so the other atoms' shares take in part of that weight.", "The d shell of Pr is wide enough to take in part of the neighbours' states, so its weight in the filled states can be too high.", "These states are calculated without spin–orbit coupling, which would split Cs 5p and Te 5p.", "The remaining notes are on the crystal's structure and ground state.", "Pr is calculated as trivalent, with its 4f electrons held in the core, so their moment and levels are left out. Its PAW file is pslibrary's, regenerated with an added f projector that was set by agreement with VASP.", "The gap in r²SCAN+rVV10 is typically 20 to 30% too narrow, by our tests.", "With spin–orbit coupling a gap in r²SCAN+rVV10 is usually too narrow, so it needn't be nearer the real one than the gap without.", "The ground state's values with spin–orbit coupling are our DFT code's without it, plus the changes that VASP finds in r²SCAN, since our DFT code can't add it with our PAW files that hold 4f electrons in the core."], "caution": "The crystal's structure or ground state is in some doubt; see the notes after the results.", "values": {"filled_shells": {"Cs 5p": {"electrons_per_atom": 6.0, "centre_eV": -8.36, "lower_mark_eV": -8.6, "upper_mark_eV": -8.1}, "Pr 5d": {"electrons_per_atom": 1.9, "centre_eV": null, "lower_mark_eV": null, "upper_mark_eV": -1.1}, "Cd 4d": {"electrons_per_atom": 10.0, "centre_eV": -8.44, "lower_mark_eV": -8.9, "upper_mark_eV": -8.2}, "Te 5s": {"electrons_per_atom": 1.8, "centre_eV": -10.29, "lower_mark_eV": -10.9, "upper_mark_eV": -7.9}, "Te 5p": {"electrons_per_atom": 4.8, "centre_eV": -1.62, "lower_mark_eV": -3.2, "upper_mark_eV": -0.6}}, "shares_within_0.3_eV_of_the_valence_band_top_percent": {"Te 5p": 95, "Pr 5d": 2, "Cd 4d": 1, "the rest": 2}, "shares_within_0.3_eV_of_the_conduction_band_bottom_percent": {"Pr 5d": 74, "Te 5p": 10, "Te 5s": 1, "the rest": 15}, "shares_of_the_highest_filled_state_percent": {"Te 5p": 97, "Cd 4d": 1, "the rest": 2}, "shares_of_the_lowest_empty_state_percent": {"Pr 5d": 74, "Te 5p": 7, "the rest": 19}}, "structure": {"cell": {"a": 4.607, "b": 16.694, "c": 12.082}, "sites": [["Cs", "4c", 0, 0.2529, 0.25], ["Pr", "4a", 0, 0, 0], ["Cd", "4c", 0, 0.5398, 0.25], ["Te", "4c", 0, 0.9348, 0.25], ["Te", "8f", 0, 0.3713, 0.553]], "relaxed_in": "r²SCAN+rVV10", "starting_structure": "a measured one from the Crystallography Open Database"}, "ground_state": {"method": "r²SCAN+rVV10", "program": "our DFT code", "energy_above_hull_meV_per_atom": 0, "magnetic_order_without_4f_moments": "none"}, "notes_on_the_results": {"notes": ["Part of Pr 5d lies far down, among the s bands, which pull its lower mark down to −8.3 eV, and can pull its centre too, which comes out at −2.35 eV, so neither is given as a value.", "The highest energy at which Cs 5p holds most of the states is −8.19 eV, with no empty range between that and the next filled states.", "The remaining notes are on the crystal's structure and ground state.", "The ground state's band edges weren't searched for again with spin–orbit coupling, so its gap with that may be too wide."]}, "run_times": {"this_property": ["Our DFT code, r²SCAN+rVV10 single point with density of states (12 atoms, 108 k-points, 845-point k-mesh for the density of states): 58 s on 16 vCPUs (AMD EPYC)."]}}